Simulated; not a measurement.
{"formula": "Sc2Rh5Te", "space_group": "Pbam", "property": "relaxed structure and formation energy", "method": {"name": "r²SCAN", "program": "dft", "known_error": "On alloys and other crystals with few anions or none in our tests, it missed measured formation enthalpies by 0.05 eV per atom and volumes by 1.5% on average. Its competing phases and elements may have used any of our builds. Put on one zero, their energies agreed within 0.13 meV per atom in nine of ten, but about one magnetic run in fifty ended in another state."}, "notes": ["A learned potential took the relaxation's first steps, and DFT finished it. No distortion of lower symmetry was looked for, except any that an order of spins or orbitals brings, so the crystal may be unstable against one.", "The values with spin–orbit coupling rest on a further run, with no atom moved. All the others leave it out.", "The hull is built from a list of measured and predicted phases of these elements, in the same method. Most of those were relaxed by a learned potential and then loosely by DFT, which in a few left the potential's cell as it was.", "In our tests the cohesive energies of 22 transition metals missed by 0.4 eV per atom on average, and a compound carries its elements' errors in proportion.", "The states at the Fermi level are averaged over about 0.1 eV.", "A label such as Rh1 counts that element's sites, in the structure's order.", "The formation energy is relative to hcp Sc (ferromagnetic in r²SCAN, unlike the real metal; the moments lower that metal by about 40 meV per Sc atom), fcc Rh and trigonal Te.", "Our list of phases has no other structure of this formula, so none was compared."], "values": {"formation_energy_eV_per_atom": -0.816, "energy_above_hull_meV_per_atom": 0, "cohesive_energy_eV_per_atom": 5.51, "band_gap_eV": 0.0, "states_at_fermi_level_per_eV_per_atom": 0.46, "unenhanced_sommerfeld_coefficient_mJ_per_K2_per_mol_of_atoms": 1.08, "density_g_per_cm3": 9.75, "volume_Å3_per_atom": 15.58, "magnetic_order": "none", "formation_energy_with_spin_orbit_eV_per_atom": -0.807, "band_gap_with_spin_orbit_eV": 0.0, "states_at_fermi_level_with_spin_orbit_per_eV_per_atom": 0.46, "dimensions_of_bonding": 3, "is_polar": false, "nearest_neighbours_Å": {"Rh–Te": 2.65, "Sc–Rh": 2.67}, "neighbours": {"Sc": "10 Rh at 2.67 to 2.93 Å and 2 Te at 3.13 Å", "Rh1": "4 Sc at 2.76 Å, 2 Te at 2.78 Å and 6 Rh (2 at 2.79 and 4 at 2.91 Å)", "Rh2": "2 Te at 2.65 Å, 4 Sc at 2.67 to 2.93 Å and 6 Rh (2 at 2.89, 2 at 2.90 and 2 at 2.91 Å)", "Rh3": "1 Te at 2.71 Å, 4 Sc (2 at 2.73 and 2 at 2.76 Å) and 7 Rh at 2.78 to 2.90 Å", "Te": "8 Rh (4 at 2.65, 2 at 2.71 and 2 at 2.78 Å) and 4 Sc at 3.13 Å [TeRh₈Sc₄ cuboctahedron]"}, "shortest_distances_of_other_pairs_Å": {"Sc–Sc": 3.64}, "lowest_mixture_of_other_formulas": [{"formula": "ScRh3", "space_group": "Pm-3m", "share_of_atoms": 0.375, "formation_energy_eV_per_atom": -0.646, "structure_is_from": "the Materials Project"}, {"formula": "ScRhTe", "space_group": "F-43m", "share_of_atoms": 0.375, "formation_energy_eV_per_atom": -1.199, "structure_is_from": "the Materials Project"}, {"formula": "ScRh7", "space_group": "Fm-3m", "share_of_atoms": 0.25, "formation_energy_eV_per_atom": -0.364, "structure_is_from": "Alexandria"}], "energy_above_that_mixture_meV_per_atom": -33}, "structure": {"cell": {"a": 5.567, "b": 10.93, "c": 4.098}, "sites": [["Sc", "4g", 0.1801, 0.1428, 0], ["Rh", "2b", 0, 0, 0.5], ["Rh", "4g", 0.2028, 0.3867, 0], ["Rh", "4h", 0.058, 0.7462, 0.5], ["Te", "2d", 0, 0.5, 0.5]], "relaxed_in": "r²SCAN", "before_relaxation": {"source": "a guess, made by putting other elements into another crystal's structure, and relaxing or resizing it with learned potentials", "space_group": "Pbam", "cell": {"a": 5.568, "b": 10.932, "c": 4.097}, "sites": [["Sc", "4g", 0.1808, 0.1417, 0], ["Rh", "2b", 0, 0, 0.5], ["Rh", "4g", 0.2023, 0.386, 0], ["Rh", "4h", 0.0603, 0.7469, 0.5], ["Te", "2d", 0, 0.5, 0.5]]}}, "notes_on_the_results": {"notes": ["The relaxed crystal is itself among the listed phases, one built by analogy with a form of Sc₂Rh₅Sb.", "No lower state came from starting with parallel spins."]}, "run_times": {"relaxation_and_ground_state": ["The learned potential PET-MAD, first guess at the structure, which DFT may not use (16 atoms): 12 s on 4 vCPUs (AMD EPYC).", "r²SCAN single point, 2 runs (16 atoms): 21 s (140 k-points, light settings) and 40 s (40 k-points, spin-polarised) on 4 vCPUs (AMD EPYC).", "r²SCAN single point, 3 runs (16 atoms): from 11 s (140 k-points, spin-polarised, light settings) to 14 s (378 k-points) on 16 vCPUs, summing to 37 s.", "r²SCAN relaxation (16 atoms, 168 k-points, 5 steps): 16 s on 16 vCPUs (AMD EPYC).", "r²SCAN single point with band energies (16 atoms, 180 k-points, bands at 158 k-points): 18 s on 16 vCPUs (AMD EPYC).", "r²SCAN single point with density of states (16 atoms, 108 k-points, 864-point k-mesh for the density of states): 20 s on 16 vCPUs (AMD EPYC).", "r²SCAN+SOC single point with density of states (16 atoms, 108 k-points, 864-point k-mesh for the density of states): 67 s on 16 vCPUs (AMD EPYC).", "Together these used 47 vCPU-minutes."]}}